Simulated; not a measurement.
{"formula": "CrAu6Zn", "space_group": "P4/mmm", "property": "Mössbauer parameters", "of": {"nucleus": "197Au"}, "method": {"name": "r²SCAN", "program": "dft", "known_error": "Those of linear gold(I) were 11 to 38% too small, and those of square-planar gold(III) up to 1.9 mm/s off, most of all where the measured one is near zero. These runs use the DFT code's usual PAW data, as the ground state did."}, "notes": ["The hyperfine field rests on the calculated magnetic order, leaves out its orbital and dipolar parts, which can be as large, and isn't given as a value. It has hardly been tested at this nucleus, and may be several times off.", "Spin–orbit coupling is left out, which can move the gradients at and beside Au. In our tests it moved some heavy elements' by next to nothing, and Bi's in Bi₂Se₃ by over half.", "The gradients are those of the magnetic state, whose order, uneven filling of the orbitals or slight distortion can give a site a gradient or an asymmetry that the structure's symmetry forbids.", "The remaining notes are on the crystal's structure and ground state.", "r²SCAN puts the magnetic metals Cr, Fe and Co too low in energy beside many of their compounds, so one that has been made can seem unstable, most of all where that element is among its competing phases.", "r²SCAN can give a metal moments that are too large, or that the real one lacks, and can choose the wrong order."], "values": {"sites": {"Au1": {"isomer_shift_mm_per_s": null, "quadrupole_splitting_mm_per_s": -0.47, "Vzz_1e21_V_per_m2": -4.4, "asymmetry": 0, "Vzz_axis": "along c", "contact_hyperfine_field_T": null}, "Au2": {"isomer_shift_mm_per_s": null, "quadrupole_splitting_mm_per_s": -0.92, "Vzz_1e21_V_per_m2": -8.66, "asymmetry": 0, "Vzz_axis": "along c", "contact_hyperfine_field_T": null}, "Au3": {"isomer_shift_mm_per_s": null, "quadrupole_splitting_mm_per_s": -0.55, "Vzz_1e21_V_per_m2": -5.14, "asymmetry": 0.15, "Vzz_axis": "at right angles to c", "contact_hyperfine_field_T": null}}}, "structure": {"cell": {"a": 4.052, "c": 8.213}, "sites": [["Cr", "1a", 0, 0, 0], ["Au", "1c", 0.5, 0.5, 0], ["Au", "1d", 0.5, 0.5, 0.5], ["Au", "4i", 0, 0.5, 0.2517], ["Zn", "1b", 0, 0, 0.5]], "relaxed_in": "r²SCAN", "starting_structure": "a calculated one from the Alexandria database"}, "ground_state": {"method": "r²SCAN", "program": "dft", "energy_above_hull_meV_per_atom": 35, "magnetic_order": "antiferromagnetic"}, "notes_on_the_results": {"notes": ["The parameters are for atoms at rest. Velocities are for the γ ray of 77.3 keV. The splitting has the sign of eQVzz, for the ground level's tabulated quadrupole moment Q of +547 mb (Stone, IAEA, INDC(NDS)-0833, 2021). A site's number counts its element's sites in the structure's order.", "At Au1 the isomer shift comes out as +0.90 mm/s.", "At Au1 the calculation gives a contact hyperfine field of size 73.9 T.", "At Au2 the isomer shift comes out as +0.37 mm/s.", "At Au2 the calculation gives a contact hyperfine field of zero.", "At Au3 the isomer shift comes out as +0.56 mm/s.", "At Au3 the calculation gives a contact hyperfine field of size 32.9 T.", "By Löwdin's projections in the DFT code, Au1's d orbitals hold 9.73 electrons, and dxy + dx²−y² − (dxz + dyz)/2 − dz² is 0.00, with z along the axis of Vzz; Au2's d orbitals hold 9.78 electrons, and dxy + dx²−y² − (dxz + dyz)/2 − dz² is 0.00, with z along the axis of Vzz; Au3's d orbitals hold 9.75 electrons, and dxy + dx²−y² − (dxz + dyz)/2 − dz² is +0.01, with z along the axis of Vzz. These counts move charge from anions to cations, so they compare only between sites with like neighbours, and to about 0.03 electron. A positive imbalance makes Vzz more positive, but uneven p orbitals, which aren't counted, often outweigh it.", "The isomer shift is against a source in Pt, from the density at the nucleus by a straight line that is fitted to the measured shifts of 12 sites. It misses those by nearly a fifth of their range, so the shift isn't given as a value."]}, "run_times": {"this_property": ["r²SCAN single point with electric field gradients (16 atoms, 676 k-points, spin-polarised): 62 s on 16 vCPUs (Intel Xeon).", "r²SCAN single point with electric field gradients on a coarser k-mesh as a check (16 atoms, 324 k-points, spin-polarised): 1.7 min on 4 vCPUs (Intel Xeon).", "r²SCAN single point (16 atoms, 324 k-points, spin-polarised): 42 s on 16 vCPUs (AMD EPYC).", "Together these used 34 vCPU-minutes."]}}